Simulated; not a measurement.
{"formula": "Ta4N5", "space_group": "I4/m", "property": "dilute substitutional solute", "of": {"solute": "O", "on_the_site_of": "N"}, "method": {"name": "r²SCAN supercell, relaxed in a fixed cell and corrected for its strain", "program": "dft", "known_error": "In pure non-magnetic metals, plain r²SCAN missed 22 measured heats of solution by 0.13 eV on average and up to 0.5, 32 changes of volume by 0.6 Å³ and up to 3.8, with transition metals' the worst, and 18 bindings with a vacancy by 0.07 eV and up to 0.2, and all three heats at saturation were 0.3 to 0.7 eV too high; no compound was checked."}, "notes": ["One atom of O took the place of one of N in a supercell of 72 atoms that repeats every 9.7 Å, and the atoms were relaxed in the fixed cell. Each of two unlike sites was calculated.", "An element's sites are numbered in the order in which the structure lists them.", "The values leave out spin–orbit coupling."], "values": {"replaces": "N", "site": ["N", "8h", 0.1915, 0.5916, 0], "heat_of_solution_from_its_element_eV": -2.51, "chemical_potential_of_the_replaced_atom_for_that_heat_from_its_element_eV": -1.02, "heat_of_solution_at_saturation_eV": 1.31, "change_of_volume_Å3_per_solute_atom": 1.1}, "structure": {"cell": {"a": 6.862, "c": 4.267}, "sites": [["Ta", "8h", 0.1055, 0.2832, 0], ["N", "2a", 0, 0, 0], ["N", "8h", 0.1915, 0.5916, 0]], "relaxed_in": "r²SCAN", "starting_structure": "a calculated one from the Materials Project"}, "ground_state": {"method": "r²SCAN", "program": "dft", "energy_above_hull_meV_per_atom": 52, "magnetic_order": "none"}, "notes_on_the_results": {"notes": ["Its heat of solution on N2 is −2.51 eV, counted from O₂ molecules, so dissolving it gives off heat. By these energies the host lies above a mixture of other phases, and so can't grow in equilibrium. The conditions that those would set stand in for its growth, with a chemical potential, counted from the element at 0 K, of −1.02 eV for N. Those conditions are richer in its gas than 1 bar at 1000 K, so that limit isn't kept here. The heat would be −2.27 eV on N1. At saturation the heat on N2 is 1.31 eV, with chemical potentials, counted from the elements at 0 K, of −3.82 eV for O and −1.02 eV for N, in equilibrium with solid TaN from the Materials Project, solid Ta₃N₅ from the Materials Project and solid TaON from the Materials Project. The higher the heat at saturation, the less dissolves there. The other elements' sites weren't calculated, and may be cheaper. The host lies 52 meV per atom above its competing phases of other formulas, and is taken as level with them for the chemical potentials, which is a convention: setting them by the host and some of those phases could move a heat by many times that much.", "With the O on N2, relaxing moves the nearest atoms: 5 Ta by 0.08 Å outwards on average. The O ends 0.05 Å off the site, and as nearest neighbours has 5 Ta at 2.23 to 2.26 Å. By the cell's stress and the host's bulk modulus, each atom of O would swell the crystal by 1.1 Å³, or 10% of a mean atom's volume. This state has no moments, and no run started with one on the solute.", "On N1 the O would change the volume by −0.3 Å³, and has 4 Ta at 2.15 Å.", "No site between the atoms was calculated. Each cell was relaxed again after the O had been pushed 0.3 Å off its place, so that no symmetry could hold it. That gained no more than 0.02 eV. A lower form may still have been missed. Zero-point motion and the entropy of vibrations are left out."]}, "run_times": {"this_property": ["Choice of a supercell: 4 s on 16 vCPUs (AMD EPYC).", "r²SCAN single point (9 atoms, 1,600 k-points): 30 s on 16 vCPUs (AMD EPYC).", "r²SCAN single point, 3 runs: from 19 s (9 atoms, 1,600 k-points) to 79 s (72 atoms, 200 k-points) on 16 vCPUs, summing to 2.2 min.", "r²SCAN single point, 2 runs (72 atoms, 3×3×3 k-mesh, spin-polarised): 33 s to 3.0 min each on 4 vCPUs.", "r²SCAN single point (72 atoms, 200 k-points): 8 s on one H100 GPU.", "r²SCAN relaxation in a fixed cell, 4 runs (72 atoms, 3×3×3 k-mesh): from 26 s to 68 s (both of those: 6 steps) on 16 vCPUs (AMD EPYC), summing to 2.9 min.", "r²SCAN relaxation in a fixed cell (72 atoms, 3×3×3 k-mesh, 5 steps): 35 s on 4 vCPUs (Intel Xeon 6975P-C).", "r²SCAN relaxation in a fixed cell (72 atoms, 3×3×3 k-mesh, 7 steps): 6 s on one H100 GPU.", "Together these used 1.8 vCPU-hours and 14 s of an H100.", "Its runs, timed or not, include those on the perfect crystal, but not any shared ones behind its elements' energies and its competing phases."]}}